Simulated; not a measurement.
{"material": "amorphous SiO₂/largely crystalline HfO₂ with an oxide layer of 75% In and 25% V", "family": "dipole layers between amorphous silica and largely crystalline hafnia", "design": {"dopant": "In", "codopant": "V", "share": 25}, "added_cations_1e14_per_cm2": {"In": 5.44, "V": 1.81}, "method": "Learned potentials made this structure. NEP89 quenched the two films, and PET-MAD relaxed them, and then, with every mass set to 25 u, melted the middle of the stack at 5000 K, held it at 3200 K for 4.5 ps, cooled it to 1400 K in 9 ps and then to 100 K, and relaxed it. r²SCAN at 500 eV (PAW, Γ point, dipole correction) then relaxed it for up to 12 steps, towards 0.12 eV/Å. Atoms tagged 0 stayed where the potentials put them, and those tagged 2 moved as one body. The undoped stacks' and crystalline oxides' values were calculated beforehand in the DFT code, with the same PAW files. A threshold shift is the vacuum step of a blank, which is the same stack with a layer of HfO₂, less this stack's.", "check_against_measurements": "This method missed its check: for six elements, differences between mean shifts were 0.32 V off, where 0.25 was allowed and predicting no change gives 0.44. That supports a large change's direction, and not its size. The other quantities are unchecked. No measured shift was compared for In. No measured shift was compared for V.", "limits": "There is no silicon channel, gate metal or fixed charge, and the layer was put at the interface by hand. The potentials have no explicit long-range electrostatics. PET-MAD's energies favour large dipoles more than r²SCAN's do, so it probably exaggerates differences between layers. The slab's free faces can set its gap. The melt's height is fixed by an assumed volume for each oxide, which the added thickness mostly repeats.", "note": "This is one small glass. Its step scatters from glass to glass by 0.6 to 1.2 V, depending on the layer, so only the mean of many is a prediction. A state's shares are as the DFT code divides it among the atoms, and another division would give other shares.", "zero_of_the_shifts": "The blank only adds HfO₂ to HfO₂, which should shift nothing, yet its vacuum step lies 0.26 ± 0.05 V from that of the stack with no layer, for an unknown cause. So the zero of these shifts is unsure by about that much, and those from the blank were mostly more negative than the measured ones. This layer's mean shift is negative from the blank and positive from the stack with no layer, so the calculation doesn't show which way it moves a threshold.", "threshold_shift_of_all_cells_V": {"mean": -0.093, "standard_error": 0.066, "cells": 123, "mean_from_the_stack_with_no_layer": 0.174}, "r2SCAN": {"vacuum_step_hafnia_less_silica_eV": -2.191, "slab_gap_eV": 2.624, "highest_filled_state_shares": {"O": 0.95, "Si": 0.04, "Hf": 0.0, "In": 0.02, "V": 0.0}, "lowest_empty_state_shares": {"O": 0.28, "Si": 0.01, "Hf": 0.02, "In": 0.02, "V": 0.68}, "threshold_shift_V": 0.247, "largest_force_left_eV_per_angstrom": 0.068, "dopants": {"In": {"effective_coordination_number": 4.78, "oxygen_bond_angstrom": 2.112, "share_of_its_oxygens_on_Si": 0.5, "share_of_its_oxygens_on_Hf": 0.46}, "V": {"effective_coordination_number": 3.88, "oxygen_bond_angstrom": 1.708, "share_of_its_oxygens_on_Si": 0.25, "share_of_its_oxygens_on_Hf": 0.5}}, "Si_O_Si_bridges": 40, "oxygens_on_one_Si": 16, "O_O_bonds": 0}, "structure_from_the_learned_potentials": {"cell_angstrom": [10.5, 10.5, 29.0], "elements": "O O O O O Si Si O Si Si Si Si O O O O O O Si O O O Si O Si Si O Si Si O O O O O O Si O O O O Si O O O O Si Si Si O O O Si Si Si O O O O O O O Si O O O Si O O Si Si O O Hf Hf O Hf Hf O Hf O O O O O Hf O O O O Hf O O Hf Hf Hf Hf Hf O Hf O O Hf Hf O O O O O O O O Hf O O Hf O Hf O O O O O Hf O O Hf O O O O O Hf O O O O Hf O Hf O O O Hf O O O In O O O O In In In O O V O O O O O O In V In", "tags": "1110001010101101001111000100110001011100111010110101001111011100011100002121211222111211111221211111222121112222222222212111111221222111211212221111111111111111111111", "positions_angstrom": [[7.47, 0.973, 9.407], [1.573, 7.774, 9.875], [8.727, 7.596, 12.256], [3.056, 2.138, 5.169], [9.836, 2.84, 7.462], [6.588, 8.017, 8.419], [0.794, 5.036, 14.991], [6.633, 6.939, 7.214], [2.362, 9.195, 9.8], [5.746, 5.693, 6.727], [6.635, 1.87, 10.446], [9.728, 3.36, 5.908], [8.875, 9.713, 10.6], [2.486, 1.153, 16.991], [7.892, 8.933, 8.264], [2.787, 1.405, 11.349], [4.562, 0.267, 6.336], [6.863, 2.815, 7.402], [5.494, 6.55, 11.038], [0.586, 2.006, 9.538], [5.78, 0.998, 11.437], [6.293, 7.287, 9.837], [1.737, 2.535, 6.003], [1.404, 1.349, 7.079], [3.181, 6.99, 6.582], [1.905, 6.322, 9.221], [0.522, 5.616, 8.411], [4.098, 9.515, 7.203], [7.621, 6.817, 13.124], [7.283, 9.694, 12.888], [2.936, 9.624, 8.355], [5.341, 8.984, 8.092], [10.031, 4.957, 6.033], [2.013, 10.071, 13.02], [1.696, 6.51, 6.181], [1.228, 1.227, 10.796], [3.524, 9.414, 10.949], [2.018, 5.608, 16.084], [3.284, 7.019, 8.217], [5.412, 4.876, 8.088], [0.576, 0.261, 13.315], [1.165, 10.205, 10.226], [5.966, 4.996, 11.175], [1.871, 3.975, 6.771], [6.663, 1.348, 16.782], [6.883, 3.196, 5.807], [6.898, 4.147, 12.186], [8.078, 1.349, 16.008], [3.531, 8.483, 6.08], [9.236, 2.058, 16.9], [0.426, 2.668, 5.047], [3.316, 0.027, 12.121], [5.512, 3.273, 8.202], [0.095, 1.511, 8.034], [8.659, 10.265, 16.246], [7.849, 5.217, 12.973], [2.108, 5.186, 10.334], [7.57, 2.926, 11.351], [6.562, 4.777, 5.678], [5.442, 6.867, 19.401], [4.482, 10.442, 13.278], [8.453, 10.228, 9.085], [9.449, 0.382, 7.937], [4.343, 6.039, 6.002], [8.344, 2.953, 5.2], [8.662, 9.232, 12.151], [5.551, 2.783, 9.691], [3.959, 6.766, 11.299], [0.892, 5.282, 6.873], [4.426, 1.811, 5.96], [4.299, 2.592, 7.383], [5.72, 2.302, 5.112], [7.448, 1.775, 23.523], [0.605, 2.995, 19.827], [2.195, 0.631, 23.942], [0.324, 7.98, 19.685], [3.947, 1.782, 23.523], [5.604, 9.374, 20.375], [9.043, 6.074, 17.439], [2.192, 5.885, 23.95], [0.444, 3.035, 21.944], [9.195, 8.325, 23.892], [7.041, 6.818, 17.174], [5.617, 9.58, 15.733], [3.949, 3.069, 19.791], [5.7, 0.631, 23.946], [3.932, 4.435, 18.276], [9.917, 5.239, 15.831], [9.333, 9.515, 20.235], [7.537, 3.311, 19.772], [5.322, 4.768, 15.893], [0.442, 5.56, 22.136], [3.942, 7.035, 23.52], [1.997, 0.245, 18.73], [9.195, 9.693, 22.414], [7.331, 8.611, 16.335], [8.934, 0.151, 18.591], [5.715, 4.073, 20.27], [5.662, 5.506, 17.892], [8.957, 7.005, 19.414], [9.192, 5.883, 23.953], [0.444, 1.778, 23.523], [5.696, 9.696, 22.417], [4.806, 1.784, 18.618], [5.694, 5.887, 23.95], [2.135, 9.436, 20.29], [3.847, 6.904, 17.311], [2.176, 4.348, 20.234], [7.447, 0.31, 22.125], [5.694, 3.073, 23.897], [9.196, 3.07, 23.906], [2.194, 9.699, 22.414], [2.192, 8.326, 23.886], [0.444, 8.286, 21.933], [7.445, 7.032, 23.522], [0.444, 0.313, 22.128], [9.194, 4.442, 22.431], [7.454, 3.033, 21.944], [5.691, 8.327, 23.892], [9.257, 7.792, 16.372], [3.946, 8.287, 21.934], [7.412, 9.304, 18.225], [2.155, 5.484, 18.342], [2.306, 7.03, 19.666], [0.984, 3.786, 18.009], [4.707, 0.765, 16.933], [3.605, 4.383, 13.719], [7.45, 8.282, 21.936], [3.944, 5.559, 22.137], [0.157, 1.272, 18.945], [3.948, 0.313, 22.13], [5.695, 4.447, 22.428], [2.197, 3.072, 23.898], [9.905, 9.657, 13.116], [7.841, 1.459, 19.475], [0.418, 9.398, 18.115], [0.443, 7.034, 23.52], [7.235, 7.47, 14.549], [3.989, 8.351, 19.724], [9.194, 0.626, 23.944], [6.035, 3.376, 13.367], [7.447, 5.559, 22.136], [2.192, 4.446, 22.426], [3.947, 3.035, 21.941], [0.515, 0.552, 14.924], [0.412, 6.513, 18.165], [7.216, 8.044, 19.861], [3.982, 7.21, 14.434], [6.167, 7.195, 12.408], [7.477, 4.567, 18.162], [1.093, 3.484, 14.787], [0.119, 9.25, 15.954], [0.78, 2.284, 16.351], [6.388, 1.096, 13.336], [2.012, 8.421, 15.845], [2.358, 1.788, 19.98], [3.012, 7.091, 15.808], [0.342, 1.405, 12.171], [3.788, 9.735, 18.212], [7.944, 1.692, 14.462], [9.332, 4.018, 20.259], [1.088, 5.925, 13.669], [4.484, 2.155, 15.305], [5.399, 8.641, 13.797], [4.798, 3.717, 14.672], [2.562, 5.604, 12.275]]}, "structure_after_r2SCAN": {"cell_angstrom": [10.5, 10.5, 29.0], "elements": "O O O O O Si Si O Si Si Si Si O O O O O O Si O O O Si O Si Si O Si Si O O O O O O Si O O O O Si O O O O Si Si Si O O O Si Si Si O O O O O O O Si O O O Si O O Si Si O O Hf Hf O Hf Hf O Hf O O O O O Hf O O O O Hf O O Hf Hf Hf Hf Hf O Hf O O Hf Hf O O O O O O O O Hf O O Hf O Hf O O O O O Hf O O Hf O O O O O Hf O O O O Hf O Hf O O O Hf O O O In O O O O In In In O O V O O O O O O In V In", "tags": "1110001010101101001111000100110001011100111010110101001111011100011100002121211222111211111221211111222121112222222222212111111221222111211212221111111111111111111111", "positions_angstrom": [[7.321, 0.845, 9.371], [1.61, 7.706, 9.906], [9.013, 7.634, 11.972], [3.056, 2.138, 5.169], [9.836, 2.84, 7.462], [6.588, 8.017, 8.419], [1.233, 4.883, 14.872], [6.633, 6.939, 7.214], [2.402, 9.124, 9.785], [5.746, 5.693, 6.727], [6.673, 1.867, 10.427], [9.728, 3.36, 5.908], [9.016, 9.842, 10.531], [3.015, 1.049, 16.782], [7.892, 8.933, 8.264], [2.927, 1.294, 11.28], [4.562, 0.267, 6.336], [6.863, 2.815, 7.402], [5.728, 6.449, 11.029], [0.646, 1.96, 9.529], [5.858, 1.197, 11.594], [6.39, 7.295, 9.837], [1.737, 2.535, 6.003], [1.404, 1.349, 7.079], [3.181, 6.99, 6.582], [1.949, 6.292, 9.182], [0.522, 5.616, 8.411], [4.098, 9.515, 7.203], [8.066, 6.738, 12.906], [7.409, 9.624, 12.724], [2.936, 9.624, 8.355], [5.341, 8.984, 8.092], [10.031, 4.957, 6.033], [2.118, 9.947, 12.907], [1.696, 6.51, 6.181], [1.351, 1.174, 10.752], [3.622, 9.298, 10.866], [2.47, 5.476, 15.937], [3.284, 7.019, 8.217], [5.412, 4.876, 8.088], [0.74, 0.223, 13.242], [1.225, 10.143, 10.234], [6.252, 4.92, 11.055], [1.871, 3.975, 6.771], [7.112, 1.217, 16.631], [6.883, 3.196, 5.807], [7.308, 4.119, 11.985], [8.519, 1.237, 15.837], [3.531, 8.483, 6.08], [9.639, 2.033, 16.681], [0.426, 2.668, 5.047], [3.444, -0.1, 12.049], [5.512, 3.273, 8.202], [0.095, 1.511, 8.034], [9.113, 10.15, 16.128], [8.381, 5.176, 12.608], [2.325, 5.117, 10.2], [7.82, 2.872, 11.1], [6.562, 4.777, 5.678], [5.926, 6.659, 19.255], [4.612, 10.23, 13.178], [8.443, 10.235, 9.048], [9.449, 0.382, 7.937], [4.343, 6.039, 6.002], [8.344, 2.953, 5.2], [8.837, 9.257, 12.03], [5.556, 2.756, 9.685], [4.222, 6.69, 11.403], [0.892, 5.282, 6.873], [4.426, 1.811, 5.96], [4.299, 2.592, 7.383], [5.72, 2.302, 5.112], [7.945, 1.575, 23.309], [1.083, 2.787, 19.615], [2.692, 0.432, 23.728], [0.823, 7.802, 19.496], [4.444, 1.582, 23.309], [6.065, 9.19, 20.154], [9.498, 5.923, 17.29], [2.689, 5.686, 23.736], [0.942, 2.835, 21.73], [9.692, 8.125, 23.678], [7.46, 6.675, 16.984], [6.096, 9.486, 15.501], [4.429, 2.884, 19.589], [6.197, 0.432, 23.732], [4.402, 4.27, 18.103], [10.363, 5.06, 15.714], [9.841, 9.342, 20.029], [8.032, 3.117, 19.568], [5.678, 4.642, 15.766], [0.94, 5.361, 21.922], [4.44, 6.836, 23.306], [2.498, 0.068, 18.491], [9.693, 9.493, 22.2], [7.798, 8.457, 16.119], [9.401, -0.046, 18.39], [6.209, 3.885, 20.046], [6.154, 5.321, 17.753], [9.441, 6.831, 19.244], [9.69, 5.684, 23.739], [0.942, 1.578, 23.309], [6.194, 9.496, 22.204], [5.284, 1.596, 18.446], [6.192, 5.688, 23.736], [2.644, 9.271, 20.064], [4.234, 6.802, 17.277], [2.644, 4.146, 20.043], [7.945, 0.11, 21.911], [6.192, 2.874, 23.684], [9.693, 2.87, 23.692], [2.691, 9.499, 22.2], [2.689, 8.127, 23.672], [0.941, 8.087, 21.719], [7.943, 6.832, 23.308], [0.941, 0.114, 21.914], [9.692, 4.242, 22.217], [7.952, 2.833, 21.73], [6.188, 8.128, 23.678], [9.723, 7.654, 16.248], [4.443, 8.088, 21.72], [7.879, 9.118, 18.04], [2.628, 5.321, 18.206], [2.764, 6.838, 19.558], [1.457, 3.634, 17.834], [5.17, 0.605, 16.737], [4.019, 4.243, 13.541], [7.947, 8.082, 21.722], [4.441, 5.36, 21.923], [0.651, 1.118, 18.6], [4.446, 0.114, 21.916], [6.192, 4.248, 22.214], [2.694, 2.873, 23.684], [10.012, 9.682, 13.077], [8.363, 1.268, 19.31], [0.935, 9.21, 17.923], [0.94, 6.834, 23.306], [7.828, 7.346, 14.369], [4.464, 8.162, 19.496], [9.691, 0.427, 23.73], [6.575, 3.491, 13.322], [7.944, 5.36, 21.922], [2.689, 4.246, 22.213], [4.444, 2.835, 21.727], [0.841, 0.463, 14.855], [0.895, 6.348, 17.994], [7.682, 7.849, 19.657], [4.518, 7.015, 14.439], [6.514, 7.019, 12.37], [7.968, 4.418, 17.984], [1.579, 3.344, 14.646], [0.583, 9.091, 15.786], [1.205, 2.154, 16.223], [6.531, 0.995, 13.453], [2.489, 8.303, 15.649], [2.821, 1.597, 19.763], [3.463, 6.956, 15.729], [0.518, 1.407, 12.152], [4.284, 9.562, 17.976], [8.316, 1.492, 14.28], [9.82, 3.827, 20.047], [1.437, 5.804, 13.564], [5.084, 1.954, 14.982], [5.703, 8.53, 13.6], [5.244, 3.637, 14.48], [2.822, 5.411, 12.137]]}, "run_times": ["melt and quench of 2 cells with the learned potential PET-MAD, 64 runs (166 atoms): 2,128 to 5,548 s each on 4 vCPUs (AMD EPYC, Intel Xeon).", "r²SCAN relaxation, 127 runs (166 atoms): 118 to 1,987 s each on 16 vCPUs (AMD EPYC, Intel Xeon).", "HSE06 single point, 4 runs (166 atoms): 522 to 996 s each on 16 vCPUs (AMD EPYC, Intel Xeon)."]}